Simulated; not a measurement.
{"formula": "Cu2InGaO4", "space_group": "P-3m1", "property": "point defect", "of": {"defect": "In on Ga's site"}, "method": {"name": "DD-RSH-CAM supercell at one k-point, with the atoms held where r²SCAN left them after a search in PBEsol, and corrected for its size", "program": "VASP 6.6.1, with our DFT code for the band gap and the permittivities, and pydefect 0.10.1 for the correction"}, "notes": ["Charges from +2 to −2 were calculated, in a supercell of 96 atoms whose images lie 10.9 Å apart. There, at one mean-value k-point, away from Γ, VASP relaxed 14 defect structures with PBEsol, and then, with r²SCAN, the best at each charge that the defect held. A relaxation stops, often at its first step in the second functional, once it is predicted to gain under 4 meV more in the first or 8 meV in the second, and that gain is counted. One that runs out of steps may have up to 50 meV left. The size correction (after Kumagai and Oba) uses a static permittivity of 6.7 to 11.0 by axis.", "An electron that might trap itself beside it wasn't sought. Only the nearest neighbours are listed, so longer bonds may be left out.", "The remaining notes are on the crystal's structure and ground state.", "r²SCAN binds monovalent Cu in oxides too weakly against divalent Cu and the metal, by about 0.1 eV for each Cu atom in our test against measurement. So it makes Cu₂O unstable against CuO and Cu, though the real one is stable.", "r²SCAN puts Cu's and Ag's filled d levels too high, so such a compound's gap is typically 0.8 to 1.5 eV too narrow, and can close."], "structure": {"cell": {"a": 3.132, "c": 11.548}, "sites": [["Cu", "2d", "1/3", "2/3", 0.2584], ["In", "1a", 0, 0, 0], ["Ga", "1b", 0, 0, 0.5], ["O", "2d", "1/3", "2/3", 0.0992], ["O", "2d", "1/3", "2/3", 0.4177]], "relaxed_in": "r²SCAN", "starting_structure": "a calculated one from the Open Quantum Materials Database"}, "values": {"host_band_gap_eV": 2.64, "stable_charges": [0], "transition_levels": []}, "ground_state": {"method": "r²SCAN", "program": "our DFT code", "energy_above_hull_meV_per_atom": 66, "magnetic_order": "none"}, "notes_on_the_results": {"notes": ["VASP then ran DD-RSH-CAM on one of the defect's structures and on the perfect cell, with the atoms held. Those are the states that were stable in r²SCAN or might become so, and the hybrid hasn't tested any other charge. The valence-band top is the perfect cell's highest level, moved by r²SCAN's step from its k-point to the true top, and the gap of 2.6 eV is DD-RSH-CAM's by our DFT code. DD-RSH-CAM's share of exact exchange falls from 100% at short range to 19% at long range, which is the inverse of the crystal's electronic permittivity, and is half way between at 0.3 Å. In our tests DD-RSH-CAM gives Cu₂O its measured gap, but makes those of CuCl, CuBr and CuI 0.5 to 0.8 eV too wide.", "The defect is neutral at every Fermi level, with no level found in the gap. No positive state was found to be stable in the gap. No negative state was found to be stable in the gap.", "Counting from the valence-band top, the study from r²SCAN's energies, in HSE06's gap of 1.9 eV, has no level in the gap.", "At a charge of 0, it has 6 O at 2.18 Å, where Ga had 6 O at 2.04 Å."], "on_the_method": {"known_error": "This sort of defect wasn't checked systematically, but donors' levels deeper than 0.1 eV were 0.4 eV from measured ones on average, and anion vacancies' 0.2 eV."}}, "run_times": {"this_property": ["Our DFT code, r²SCAN DFPT permittivity and Born charges with their ground state (8 atoms, 225 k-points, further k-points of its own for the field's response): 24 s on 16 vCPUs (Intel Xeon).", "Our DFT code, RPA@r²SCAN dielectric matrix at one q-point with its ground state (8 atoms, 9 k-points, 881 empty bands, 150 eV screening cutoff): 15 s on 4 vCPUs (Intel Xeon).", "Our DFT code, DD-RSH-CAM single point (8 atoms, 225 k-points): 45 s on 16 vCPUs (AMD EPYC).", "Our DFT code, DD-RSH-CAM's screened stand-in single point with band energies (8 atoms, 225 k-points, bands at 3 k-points): 70 s on 16 vCPUs (AMD EPYC).", "Our DFT code, r²SCAN single point (8 atoms, 144 k-points): 7 s on 4 vCPUs (Intel Xeon Platinum 8488C).", "Our DFT code, HSE06 single point with band energies (8 atoms, 225 k-points, bands at 3 k-points): 48 s on 16 vCPUs (AMD EPYC).", "Our DFT code, r²SCAN single point with band energies (8 atoms, 225 k-points, bands at 4 k-points): 7 s on 4 vCPUs (AMD EPYC).", "Our DFT code, r²SCAN DFPT Γ-point phonons, permittivity and Born charges with their ground state (8 atoms, 225 k-points, further k-points of its own for the field's response): 33 s on 16 vCPUs (AMD EPYC).", "pydefect, finite-size charge corrections, 12 runs: 2 to 3 s each on 4 vCPUs, summing to 27 s.", "Its runs, timed or not, include those on the perfect crystal, and the semilocal search for the defect's structures."]}}